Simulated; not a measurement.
{"formula": "CaCr1.5Al0.5O4", "space_group": "Pnma", "property": "random alloy", "of": {"alloy": "Ca(Cr1-xAlx)2O4", "x": 0.25}, "method": {"name": "r²SCAN+U (U = 1 eV on Cr) on a special quasirandom cell of 56 atoms, at 0 K and without the entropy of mixing; the gap is HSE06's without spin–orbit coupling, from that cell's highest filled level to its lowest empty one", "program": "The DFT code, and icet 4.0 for the arrangement", "known_error": "In our tests on 44 magnetic insulators of 3d metals, HSE06 missed the measured gap, mostly an edge of absorption, by 0.7 eV on average, and was usually too wide."}, "notes": ["The gap is that of one small arrangement, whose outermost levels may lie on a few atoms, so it can differ in a larger cell.", "r²SCAN+U can choose the wrong magnetic order for an end member, or give one to a crystal that really has none.", "The cell holds only 4 Al atoms, so it is a rough stand-in for a random alloy.", "The distances are means over each shared site's 6 nearest atoms.", "Al is spread evenly over 2 kinds of site, though real atoms may prefer one.", "The formation energy is relative to fcc Ca, fcc Al, Cr's fitted energy and O₂'s fitted energy."], "values": {"band_gap_eV": 4.73, "mixing_energy_meV_per_atom": 2.2, "interaction_parameter_eV_per_shared_site": 0.041, "formation_energy_eV_per_atom": -2.874, "net_spin_moment_μB_per_atom": 0.0, "mean_sizes_of_spin_moments_in_atomic_spheres_μB": {"Cr": 2.41}, "density_g_per_cm3": 4.62, "volume_Å3_per_atom": 10.04, "volume_above_vegards_law_percent": 0.1, "mean_nearest_neighbour_distances_Å": {"Cr–O": 2.01, "Al–O": 1.95}}, "structure": {"cell": {"a": 9.04, "b": 2.948, "c": 10.551}, "sites": [["Ca", "4c", 0.241, 0.25, 0.1584], [{"Cr": 0.75, "Al": 0.25}, "4c", 0.0606, 0.25, 0.3875], [{"Cr": 0.75, "Al": 0.25}, "4c", 0.0829, 0.25, 0.8985], ["O", "4c", 0.0809, 0.25, 0.5726], ["O", "4c", 0.2973, 0.25, 0.8412], ["O", "4c", 0.3838, 0.25, 0.5235], ["O", "4c", 0.4731, 0.25, 0.2851]], "relaxed_in": "r²SCAN+U", "starting_structure": "one between the relaxed CaCr2O4 and CaAl2O4, both begun in the structure of CaCr2O4, which is a measured one from the Crystallography Open Database"}, "ground_state": {"method": "r²SCAN+U", "program": "dft", "energy_above_hull_meV_per_atom": 10}, "notes_on_the_results": {"notes": ["Among measured and predicted phases the hull is of CaCr2O4 (Pnma) and CaAl2O4 (P2_1/m), and lies 8 meV per atom below the end members in this structure, from which the mixing energy is taken.", "The cell's spins were started in the antiferromagnetic order that was found for CaCr2O4. No other start was tried, so a lower state may exist, and a real alloy's spins may be disordered. The mixing energy is taken from each end member's own lowest state, which for CaAl2O4 has no moments.", "The search for the arrangement kept half of the Al atoms on the sites of each direction of spin, as a random alloy has them on average. The cell is partly ordered, since its pairs' correlations miss a random alloy's by up to 0.75, so its mixing energy may differ from a random alloy's.", "The structure is the supercell's average, in CaCr2O4's symmetry, and the atoms lie up to 0.09 Å from its sites. A learned potential took the relaxation's first steps, and DFT finished it."]}, "run_times": {"this_property": ["The learned potential PET-OMat, first guess at the structure, which DFT may not use (28 atoms): 10 s on 4 vCPUs (AMD EPYC).", "r²SCAN+U single point, 15 runs (28 atoms): from 24 s to 95 s (both of those: 40 k-points, spin-polarised, light settings) on 4 vCPUs (AMD EPYC), summing to 11 min.", "r²SCAN+U single point, 47 runs (spin-polarised): from 10 s (28 atoms, 40 k-points, light settings) to 4.8 min (56 atoms, 64 k-points) on 16 vCPUs, summing to 20 min.", "r²SCAN+U relaxation, 4 runs (spin-polarised, 5 steps): from 16 s (28 atoms, 40 k-points) to 1.9 min (56 atoms, 24 k-points) on 16 vCPUs, summing to 4.1 min.", "r²SCAN+U single point with band energies, 5 runs (56 atoms, spin-polarised): from 37 s (80 k-points, bands at 9 k-points) to 7.8 min (64 k-points, bands at 36 k-points) on 16 vCPUs, summing to 16 min.", "The learned potential PET-MAD, first guess at the structure, which DFT may not use (28 atoms): 21 s on 4 vCPUs (AMD EPYC).", "r²SCAN single point (28 atoms, 40 k-points, spin-polarised): 21 s on 4 vCPUs (AMD EPYC).", "r²SCAN single point (28 atoms, 162 k-points): 9 s on 16 vCPUs (AMD EPYC).", "r²SCAN relaxation (28 atoms, 40 k-points, 4 steps): 7 s on 16 vCPUs (AMD EPYC).", "r²SCAN single point with band energies, 2 runs (28 atoms, 162 k-points): 7 s (bands at 4 k-points) and 18 s (bands at 78 k-points) on 16 vCPUs (AMD EPYC).", "The learned potential PET-OMat, relaxations of the shaken end members, with the choice of their supercell (56 atoms): 53 s on 4 vCPUs (AMD EPYC).", "icet and the learned potential PET-OMat, search for a special quasirandom structure, and its relaxation to start DFT from, 2 runs (56 atoms): 49 to 59 s each on 4 vCPUs (AMD EPYC).", "HSE06 single point with band energies (56 atoms, 8 k-points, bands at 3 k-points, spin-polarised): 1.8 min on 32 vCPUs (Intel Xeon).", "Together these used 13 vCPU-hours.", "Its runs, timed or not, include those on its pure end members."]}}